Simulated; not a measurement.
{"formula": "La5Ag2Si2", "space_group": "Cmce", "property": "relaxed structure and formation energy", "method": {"name": "r²SCAN", "program": "dft", "known_error": "On alloys and other crystals with few anions or none in our tests, it missed measured formation enthalpies by 0.05 eV per atom and volumes by 1.5% on average. Its competing phases and elements may have used any of our builds. Put on one zero, their energies agreed within 0.13 meV per atom in nine of ten, but about one magnetic run in fifty ended in another state."}, "notes": ["A learned potential took the relaxation's first steps, and DFT finished it. No distortion of lower symmetry was looked for, except any that an order of spins or orbitals brings, so the crystal may be unstable against one.", "The hull is built from a list of measured and predicted phases of these elements, in the same method. Most of those were relaxed by a learned potential and then loosely by DFT, which in a few left the potential's cell as it was.", "In our tests the cohesive energies of 22 transition metals missed by 0.4 eV per atom on average, and a compound carries its elements' errors in proportion.", "The states at the Fermi level are averaged over about 0.1 eV.", "A label such as La1 counts that element's sites, in the structure's order.", "The formation energy is relative to double hcp La, fcc Ag and diamond Si.", "Our list of phases has no other structure of this formula, so none was compared."], "caution": "Some of these results are doubtful; see the notes after them.", "structure": {"cell": {"a": 16.35, "b": 8.004, "c": 7.921}, "sites": [["La", "4a", 0, 0, 0], ["La", "16g", 0.1319, 0.1825, 0.322], ["Ag", "8d", 0.2135, 0, 0], ["Si", "8f", 0, 0.1106, 0.6105]], "relaxed_in": "r²SCAN", "before_relaxation": {"source": "a calculated one from the Alexandria database", "space_group": "Cmce", "cell": {"a": 16.413, "b": 7.97, "c": 7.905}, "sites": [["La", "4a", 0, 0, 0], ["La", "16g", 0.13, 0.1816, 0.3216], ["Ag", "8d", 0.2149, 0, 0], ["Si", "8f", 0, 0.1124, 0.612]]}}, "values": {"formation_energy_eV_per_atom": -0.474, "energy_above_hull_meV_per_atom": 43, "cohesive_energy_eV_per_atom": 4.33, "band_gap_eV": 0.0, "states_at_fermi_level_per_eV_per_atom": 1.0, "unenhanced_sommerfeld_coefficient_mJ_per_K2_per_mol_of_atoms": 2.35, "density_g_per_cm3": 6.19, "volume_Å3_per_atom": 28.79, "magnetic_order": "antiferromagnetic", "kind_of_order_is_decided_in_this_method": false, "net_moment_μB_per_formula_unit": 0.0, "dimensions_of_bonding": 3, "is_polar": false, "nearest_neighbours_Å": {"Si–Si": 2.49, "La–Si": 3.19, "La–Ag": 3.2}, "neighbours": {"La1": "4 Si (2 at 3.21 and 2 at 3.24 Å), 2 Ag at 3.49 Å and 8 La (4 at 3.62 and 4 at 3.65 Å)", "La2": "3 Si (2 at 3.19 and 1 at 3.23 Å), 3 Ag (1 at 3.20, 1 at 3.23 and 1 at 3.24 Å) and 8 La at 3.62 to 4.16 Å", "Ag": "7 La at 3.20 to 3.49 Å", "Si": "1 Si at 2.49 Å and 8 La at 3.19 to 3.24 Å"}, "lowest_mixture_of_other_formulas": [{"formula": "LaAg", "space_group": "Pnma", "share_of_atoms": 0.444, "formation_energy_eV_per_atom": -0.268, "structure_is_by_analogy": true}, {"formula": "La5Si3", "space_group": "I4/mcm", "share_of_atoms": 0.296, "formation_energy_eV_per_atom": -0.676, "structure_is_from": "the Materials Project"}, {"formula": "La4Si3", "space_group": "I-43d", "share_of_atoms": 0.259, "formation_energy_eV_per_atom": -0.762, "structure_is_by_analogy": true}], "energy_above_that_mixture_meV_per_atom": 43}, "notes_on_the_results": {"notes": ["The relaxed crystal is itself among the listed phases, one from Alexandria.", "The magnetic order is undecided, since the lowest states are too close to rank with confidence. DFT often gives a metal weak moments that the real one lacks, so this one's may not be real."]}, "run_times": {"relaxation_and_ground_state": ["The learned potential PET-MAD, first guess at the structure, which DFT may not use (18 atoms): 13 s on 4 vCPUs (AMD EPYC).", "r²SCAN single point, 2 runs (18 atoms): 26 s (90 k-points, light settings) and 49 s (16 k-points, spin-polarised) on 4 vCPUs (AMD EPYC).", "r²SCAN single point, 9 runs (spin-polarised): from 14 s (18 atoms, 96 k-points, light settings) to 4.2 min (36 atoms, 72 k-points, light settings) on 16 vCPUs (AMD EPYC), summing to 12 min.", "r²SCAN relaxation (18 atoms, 90 k-points, spin-polarised, 5 steps): 93 s on 16 vCPUs (AMD EPYC).", "r²SCAN single point with band energies (36 atoms, 100 k-points, bands at 75 k-points, spin-polarised): 4.1 min on 16 vCPUs (AMD EPYC).", "Together these used 4.7 vCPU-hours."]}}